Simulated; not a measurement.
{"material": "amorphous Sb₅₀Ga₁₂Te₃₈", "nominal_atomic_percent": {"Ga": 12.0, "Sb": 50.0, "Te": 38.0}, "how_its_cells_were_made": "A learned potential (a NEP) cooled 6 melts of about 100 atoms (starting temperature 1200 K) at 0.7 K/ps, under 0.3 GPa, and another, PET-MAD, annealed them. VASP, in r²SCAN+rVV10 without spin, then relaxed each glass's atoms and volume at 0 K. The melts were cooled under a load, which was chosen to bring six trial glasses near their measured densities. So fast a quench leaves more disorder than a real glass has, and the composition may really crystallise or unmix.", "cell": "Number 1 of 6. One cell's values scatter about the glass's.", "atoms_in_the_cell": {"Ga": 12, "Sb": 50, "Te": 38}, "structure": {"method": "A learned potential's quench, last relaxed in r²SCAN+rVV10 by our DFT code.", "cubic_cell_side_angstrom": 14.904, "positions_angstrom": {"Ga": [[10.25, 0.81, 4.41], [8.53, 10.42, 9.7], [1.19, 6.18, 1.59], [5.42, 5.78, 10.21], [11.88, 14.46, 12.92], [13.28, 3.01, 14.23], [8.59, 12.67, 3.56], [9.3, 12.5, 7.34], [9.73, 9.03, 13.54], [10.39, 3.09, 11.44], [0.54, 0.37, 7.59], [9.35, 6.85, 10.38]], "Sb": [[12.31, 3.15, 6.54], [4.52, 9.49, 8.61], [0.59, 8.84, 6.66], [3.7, 7.26, 6.99], [13.97, 5.65, 11.94], [13.56, 5.71, 5.88], [2.88, 5.72, 3.78], [2.07, 2.69, 14.51], [0.84, 6.76, 9.93], [0.28, 9.55, 10.61], [13.45, 7.37, 8.25], [0.24, 13.18, 13.83], [2.84, 12.45, 5.64], [6.16, 0.19, 1.23], [11.01, 9.12, 2.75], [3.42, 12.21, 10.91], [9.58, 4.27, 7.02], [0.61, 9.83, 1.12], [12.33, 7.03, 1.31], [9.56, 4.17, 2.7], [14.53, 7.86, 2.99], [1.74, 4.24, 7.29], [1.83, 10.75, 8.49], [14.39, 12.39, 1.63], [4.32, 1.86, 5.38], [4.41, 2.52, 1.56], [10.0, 2.27, 0.59], [2.2, 14.83, 10.81], [13.29, 9.04, 14.32], [5.55, 11.36, 5.62], [5.92, 8.23, 13.37], [1.72, 2.89, 4.74], [3.42, 5.14, 13.6], [8.11, 8.72, 2.51], [11.13, 9.12, 7.03], [4.27, 10.4, 14.56], [7.61, 1.7, 14.01], [13.0, 13.28, 5.98], [9.34, 14.53, 10.5], [11.01, 4.34, 13.76], [1.87, 10.75, 12.89], [3.99, 13.99, 3.39], [4.73, 7.97, 4.38], [7.91, 2.18, 10.81], [5.9, 5.52, 7.62], [4.08, 14.19, 14.31], [4.66, 1.01, 11.92], [5.26, 4.09, 3.79], [4.39, 3.08, 7.98], [4.87, 11.31, 2.69]], "Te": [[13.14, 0.49, 0.1], [14.86, 2.66, 8.74], [3.52, 4.01, 10.99], [11.01, 6.83, 5.1], [10.94, 4.91, 9.46], [3.84, 7.88, 0.78], [6.82, 13.88, 5.12], [11.96, 1.03, 10.7], [9.31, 13.96, 13.33], [13.39, 10.44, 5.45], [1.63, 14.31, 1.8], [8.34, 8.17, 8.31], [4.03, 7.96, 10.97], [0.14, 0.46, 5.03], [2.25, 10.05, 4.18], [11.27, 8.06, 11.7], [0.11, 3.67, 1.4], [7.36, 11.94, 1.36], [7.08, 12.45, 8.77], [14.07, 13.25, 8.54], [5.81, 13.21, 12.25], [10.77, 13.79, 2.79], [9.07, 10.7, 5.4], [7.9, 2.11, 7.95], [0.89, 6.89, 13.76], [10.95, 11.38, 9.18], [3.09, 14.87, 8.12], [7.82, 10.27, 12.22], [6.0, 4.11, 14.79], [11.04, 10.73, 0.23], [8.41, 7.24, 0.13], [7.51, 5.66, 11.82], [10.56, 14.82, 6.94], [13.05, 12.21, 12.23], [8.08, 2.29, 4.25], [0.1, 3.01, 12.26], [7.46, 6.78, 4.49], [11.95, 2.82, 3.7]]}}, "density": {"method": "The volume that VASP's r²SCAN+rVV10 gave after the learned potential's quench.", "known_error": "It was about 4% under the measured density in 32 chalcogenide glasses and films.", "g_per_cm3": 5.91}, "thermal_conductivity": {"method": "Calculated by the harmonic theory of Allen and Feldman, in r²SCAN+rVV10 without spin, by our plane-wave PAW DFT code. That relaxed the cell's atoms again at its volume, to 0.003 eV/Å, and found its force constants by perturbation theory, at 420 eV and Γ. They were interpolated to 4×4×4 wavevectors. The long-ranged forces of the Born charges are left out in this cell, where the filled and empty levels at that k-point, which may be a defect's, lie within 0.5 eV, and the levels there are smeared by 0.05 eV. A mode's diffusivity sums its couplings to the others by the heat flux, and we gave that sum's delta function a Gaussian's standard deviation of 0.3 meV, which is four spacings of the lower half of the modes. The modes have Bose–Einstein statistics, and the structure is frozen at every temperature. Anharmonicity, the long free paths of sound waves, any electrons' heat and a film's interfaces are left out.", "known_error": "It usually reads low, and it failed its check on changes. For about 35 chalcogenide glasses and films at room temperature, it gave a median of about 0.75 of the measured value, and 0.6 to 1.15 for eight in ten. Most bulk selenides read about 0.7, as did Ge₂Sb₂Te₅, the best-measured film, while one laboratory's films and two Te-rich glasses mostly read high. It followed the changes among bulk Ge–Ga–Se glasses, but among like tellurides it did worse than assuming none. Other temperatures are unchecked, and many such glasses soften or crystallise below 600 K.", "at_300_k_w_per_m_k": 0.153, "along_x_y_and_z_at_300_k_w_per_m_k": [0.152, 0.147, 0.16], "by_temperature_w_per_m_k": {"100 K": 0.144, "150 K": 0.149, "200 K": 0.152, "250 K": 0.153, "300 K": 0.153, "400 K": 0.154, "500 K": 0.154, "600 K": 0.154}}, "run_times": ["r²SCAN+rVV10 relaxation, perturbation theory and Allen–Feldman sums in our DFT code (100 atoms): 3,854 s on 16 vCPUs (AMD EPYC)."]}